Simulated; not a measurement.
{"formula": "Sc2Pd2In", "space_group": "Immm", "property": "electric field gradients and quadrupole couplings", "method": {"name": "r²SCAN", "program": "our DFT code", "known_error": "In our tests on 74 crystals, 83 quadrupole couplings of various elements lay typically 10% from the measured ones, and within 25% four times in five, though small ones can be far off."}, "notes": ["The gradients are for atoms at rest. Vzz is the tensor's principal value of largest size. A coupling is the size of eQVzz/h, for the isotope's tabulated quadrupole moment Q (Stone, IAEA, INDC(NDS)-0833, 2021).", "Spin–orbit coupling is left out, which can move the gradients at and beside In. In our tests it moved some heavy elements' by next to nothing, and Bi's in Bi₂Se₃ by over half.", "The gradient at Pd is what is left of large parts that cancel. In our repeats of gradients over 0.3 × 10²¹ V/m² that passed our other checks, our DFT code's and VASP's sizes differed by over a quarter at 3 of 36 sites of Pd and 12 of 55 of Pt."], "caution": "Some of these results are doubtful; see the notes after them.", "values": {"sites": {"Sc": {"Vzz_1e21_V_per_m2": 1.08, "asymmetry": 0.53, "isotope": "45Sc", "quadrupole_coupling_size_MHz": 5.73, "highest_NQR_line_MHz": 1.19}, "Pd": {"Vzz_1e21_V_per_m2": 14.2, "asymmetry": 0.15, "isotope": "105Pd", "quadrupole_coupling_size_MHz": 226, "highest_NQR_line_MHz": 67.6}, "In": {"Vzz_1e21_V_per_m2": 16.1, "asymmetry": 0.54, "Vzz_axis": "along c", "isotope": "115In", "quadrupole_coupling_size_MHz": 300, "highest_NQR_line_MHz": 48.9}}}, "structure": {"cell": {"a": 4.537, "b": 5.646, "c": 7.539}, "sites": [["Sc", "4i", 0, 0, 0.2978], ["Pd", "4g", 0, 0.2707, 0], ["In", "2b", 0, 0.5, 0.5]], "relaxed_in": "r²SCAN", "starting_structure": "a calculated one from the Alexandria database"}, "ground_state": {"method": "r²SCAN", "program": "our DFT code", "energy_above_hull_meV_per_atom": 75, "magnetic_order": "none"}, "notes_on_the_results": {"notes": ["By Löwdin's projections, In's p orbital along the axis of Vzz holds 0.90 electrons, and the two across it 0.97 each on average. These counts move charge from anions to cations, so they compare only between sites with like neighbours, and to about 0.03 electron. In our tests an imbalance of under 0.2 electron followed the gradient poorly.", "At Sc and Pd, a coarser mesh of k-points may change the gradient by up to a quarter, or by 0.04 × 10²¹ V/m² where it is small.", "The remaining notes are on the crystal's structure and ground state.", "The crystal lies 75 meV per atom above another structure of this formula, one built by analogy with a form of Lu₂Pd₂In, in space group P4/mbm."]}, "run_times": {"this_property": ["Our DFT code, r²SCAN single point with electric field gradients (5 atoms, 4,320 k-points): 26 s on 16 vCPUs (Intel Xeon).", "Our DFT code, r²SCAN single point with electric field gradients (5 atoms, 2,025 k-points): 46 s on 4 vCPUs (Intel Xeon).", "Our DFT code, r²SCAN single point (5 atoms, 1,152 k-points): 42 s on 4 vCPUs (Intel Xeon).", "Together these used 13 vCPU-minutes."]}}